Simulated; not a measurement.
{"formula": "MnGe2Br6", "space_group": "C2/m", "property": "one free layer's structure and bands, and the energy to peel it off the crystal", "method": {"name": "r²SCAN+U+rVV10 (U = 1.7 eV on Mn), with HSE06 for the gap that is marked so", "program": "dft", "known_error": "Layers with moments or a Hubbard U are all but untested against measurement, and in our tests of r²SCAN+rVV10 on others its exfoliation energies lay within the wide scatter of measurements for three crystals and 35% under the one measurement for a fourth, the gaps of 11 monolayers were on average a fifth narrower than tunnelling spectra give on a substrate (which itself narrows them), and the ionisation energies of three dichalcogenides were within 0.15 eV of the usual values on a substrate, so that with the narrow gaps their affinities came out 0.4 to 0.6 eV too large, while wide-gap BN's ionisation energy was 1.5 eV too small. Those tests were all without HSE06."}, "notes": ["Here k is in the reciprocal vectors of the layer's cell.", "The layer's gap and levels depend on the Hubbard U, and on the program: in our tests on three such layers, two programs' gaps differed by 0.03 to 0.5 eV.", "The layer's values leave out spin–orbit coupling.", "The free layer keeps the order of spins that it has within the crystal, though the crystal as a whole is antiferromagnetic, and no other was tried.", "The shortest contact between the crystal's layers is Br–Br.", "The layer was relaxed with about 14 Å of vacuum between its images, keeping its symmetry, and wasn't tested for distortions or unstable vibrations. Its cell is converged to about 0.3% by its stress, with any steps made between relaxations in fixed cells.", "The space group and the ground state are the bulk crystal's, as are the sizes of the errors in the later notes, though their warnings about the method hold for the layer too.", "The remaining notes are on the crystal's structure and ground state.", "In our tests on five chlorides and bromides, the gap in r²SCAN with a U was up to 1.5 eV too narrow.", "r²SCAN+U+rVV10 can choose the wrong magnetic order, or give one to a crystal that really has none."], "caution": "Some of these results are doubtful; see the notes after them.", "structure": {"free_layer": {"layer_group_in_its_standard_setting": "c2/m11", "cell": {"a": 3.943, "b": 10.495, "gamma": 100.83}, "columns": ["element", "x", "y", "height_Å", "moment_within_its_sphere_μB"], "atoms": [["Mn", 0.0, 0.0, 0.0, 4.55], ["Ge", 0.6657, 0.3314, -0.027, 0.0], ["Ge", 0.3343, 0.6686, 0.027, 0.0], ["Br", 0.2201, 0.4403, -1.645, 0.0], ["Br", 0.8947, 0.7894, -1.563, 0.02], ["Br", 0.5535, 0.1071, -1.521, 0.04], ["Br", 0.4465, 0.8929, 1.521, 0.04], ["Br", 0.1053, 0.2106, 1.563, 0.02], ["Br", 0.7799, 0.5597, 1.645, 0.0]], "relaxed_in": "r²SCAN+U+rVV10 (U = 1.7 eV on Mn)"}, "bulk_crystal": {"cell": {"a": 14.374, "b": 3.943, "c": 9.301, "beta": 103.81}, "sites": [["Mn", "2a", 0, 0, 0], ["Ge", "4i", 0.3335, 0, 0.6691], ["Br", "4i", 0.0229, 0, 0.2948], ["Br", "4i", 0.3063, 0, 0.3532], ["Br", "4i", 0.3663, 0, 0.9737]], "relaxed_in": "r²SCAN+U+rVV10 (U = 1.7 eV on Mn)", "starting_structure": "a calculated one from the Alexandria database"}}, "values": {"exfoliation_energy_meV_per_Å2": 12.4, "exfoliation_energy_meV_per_atom": 56, "layer_band_gap_eV": 2.91, "layer_gap_is_direct": false, "layer_least_direct_gap_within_one_spin_eV": 3.27, "layer_valence_top_at": "a point near k = (0.13, 0.43)", "layer_conduction_bottom_at": "Γ", "layer_band_gap_hse06_eV": 3.41, "layer_ionisation_energy_eV": 6.56, "layer_electron_affinity_eV": 3.64, "layer_magnetic_order": "ferromagnetic", "layer_net_moment_μB_per_formula_unit": 5.0, "layer_thickness_between_outermost_nuclei_Å": 3.29, "layer_strain_when_freed_percent": 0.0, "layer_spacing_in_the_crystal_Å": 6.3, "shortest_contact_between_layers_Å": 3.83}, "ground_state": {"method": "r²SCAN+U+rVV10", "program": "dft", "energy_above_hull_meV_per_atom": 12, "magnetic_order": "antiferromagnetic", "kind_of_order_is_decided_in_this_method": false}, "notes_on_the_results": {"notes": ["Where the edges lie is less sure than the gap, since other valleys may come close.", "In HSE06, by the DFT code, at the same positions and without spin–orbit coupling, the layer's gap is 3.41 eV. The crystal's gap in HSE06 is 3.19 eV.", "The remaining notes are on the crystal's structure and ground state.", "The magnetic order is undecided, since the lowest states are too close to rank with confidence."]}, "run_times": {"this_property": ["r²SCAN+U+rVV10 single point, 7 runs (18 atoms, 54 k-points, spin-polarised): 8 to 71 s each on 16 vCPUs, summing to 4.4 min.", "r²SCAN+U+rVV10 single point, 2 runs (9 atoms, 18 k-points, spin-polarised, cell with vacuum): 22 to 48 s each on 4 vCPUs (Intel Xeon).", "r²SCAN+U+rVV10 relaxation in a fixed cell (9 atoms, 18 k-points, spin-polarised, cell with vacuum, 5 steps): 13 s on 16 vCPUs (AMD EPYC).", "r²SCAN+U+rVV10 single point with band energies, 3 runs (9 atoms, 18 k-points, spin-polarised, cell with vacuum): from 13 s (bands at 25 k-points) to 19 s (bands at 46 k-points) on 16 vCPUs (AMD EPYC), summing to 47 s.", "HSE06 single point with band energies, 2 runs (spin-polarised): 31 s (9 atoms, 12 k-points, bands at 3 k-points) and 66 s (18 atoms, 24 k-points, bands at 2 k-points) on 32 vCPUs (Intel Xeon).", "PBEsol+U single point (9 atoms, 5 k-points, spin-polarised, cell with vacuum): 10 s on 4 vCPUs (Intel Xeon).", "HSE06 single point (9 atoms, 12 k-points, spin-polarised): 30 s on 32 vCPUs (Intel Xeon).", "Together these used 2.7 vCPU-hours."]}}